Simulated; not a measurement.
{"formula": "CaCo2B2", "space_group": "Fddd", "property": "relaxed structure and formation energy", "method": {"name": "r²SCAN", "program": "dft", "known_error": "On alloys and other crystals with few anions or none in our tests, it missed measured formation enthalpies by 0.05 eV per atom and volumes by 1.5% on average. Its competing phases and elements may have used any of our builds. Put on one zero, their energies agreed within 0.13 meV per atom in nine of ten, but about one magnetic run in fifty ended in another state."}, "notes": ["A learned potential took the relaxation's first steps, and DFT finished it. No distortion of lower symmetry was looked for, except any that an order of spins or orbitals brings, so the crystal may be unstable against one.", "The hull is built from a list of measured and predicted phases of these elements, in the same method. Most of those were relaxed by a learned potential and then loosely by DFT, which in a few left the potential's cell as it was.", "In our tests the cohesive energies of 22 transition metals missed by 0.4 eV per atom on average, and a compound carries its elements' errors in proportion.", "The states at the Fermi level are averaged over about 0.1 eV.", "The formation energy is relative to fcc Ca, ferromagnetic fcc Co (lower in r²SCAN than its usual form) and α-rhombohedral B.", "r²SCAN puts the magnetic metals Cr, Fe and Co too low in energy beside many of their compounds, so one that has been made can seem unstable, most of all where that element is among its competing phases. In our tests, the formation energies of CoSb, Co₂P, Zr₂Co, HfCo₂, FeGe, FeSi and Cr₃Si lay about 0.1 to 0.2 eV per atom above measured ones, but those of Pt's alloys with Cr or Fe (CrPt₃, FePt, FePt₃ and Fe₃Pt) lay about as far below."], "values": {"formation_energy_eV_per_atom": -0.312, "energy_above_hull_meV_per_atom": 33, "cohesive_energy_eV_per_atom": 5.1, "band_gap_eV": 0.0, "states_at_fermi_level_per_eV_per_atom": 0.2, "unenhanced_sommerfeld_coefficient_mJ_per_K2_per_mol_of_atoms": 0.48, "density_g_per_cm3": 5.0, "volume_Å3_per_atom": 11.93, "magnetic_order": "none", "dimensions_of_bonding": 3, "is_polar": false, "nearest_neighbours_Å": {"Co–B": 1.96, "Ca–B": 2.81}, "neighbours": {"Ca": "10 B (2 at 2.81, 4 at 2.91 and 4 at 3.17 Å) and 8 Co (4 at 2.84 and 4 at 3.06 Å)", "Co": "4 B (2 at 1.96 and 2 at 1.97 Å), 3 Co (1 at 2.52 and 2 at 2.57 Å) and 4 Ca (2 at 2.84 and 2 at 3.06 Å)", "B": "4 Co (2 at 1.96 and 2 at 1.97 Å) and 5 Ca (1 at 2.81, 2 at 2.91 and 2 at 3.17 Å)"}, "shortest_distances_of_other_pairs_Å": {"Ca–Ca": 3.57}, "lowest_mixture_of_other_formulas": [{"formula": "CaCo4B4", "space_group": "P4_2/n", "share_of_atoms": 0.6, "formation_energy_eV_per_atom": -0.343, "structure_is_from": "OQMD"}, {"formula": "CaCoB", "space_group": "P4/nmm", "share_of_atoms": 0.4, "formation_energy_eV_per_atom": -0.312, "structure_is_from": "OQMD"}], "energy_above_that_mixture_meV_per_atom": 18}, "structure": {"origin_choice": 2, "cell": {"a": 5.57, "b": 8.647, "c": 9.905}, "sites": [["Ca", "8a", 0.125, 0.125, 0.125], ["Co", "16g", 0.125, 0.125, 0.4978], ["B", "16f", 0.125, 0.4495, 0.125]], "relaxed_in": "r²SCAN", "before_relaxation": {"source": "a calculated one from the Alexandria database", "space_group": "Fddd", "origin_choice": 2, "cell": {"a": 5.598, "b": 8.699, "c": 10.007}, "sites": [["Ca", "8a", 0.125, 0.125, 0.125], ["Co", "16g", 0.125, 0.125, 0.4979], ["B", "16f", 0.125, 0.4494, 0.125]]}}, "notes_on_the_results": {"notes": ["The crystal lies 33 meV per atom above another structure of this formula, one from OQMD in space group I4/mmm. That structure has a formation energy of −0.346 eV per atom and 12.4 Å³ per atom, and is listed with 5 atoms in its primitive cell. On its own mesh of k-points, that structure's gap is zero in r²SCAN.", "The relaxed crystal is itself among the listed phases, one built by analogy with a form of CaRh₂B₂.", "No lower state came from starting with parallel or opposed spins.", "It has no gap, as the valence and conduction bands overlap, by at least 0.42 eV."]}, "run_times": {"relaxation_and_ground_state": ["The learned potential PET-OMat, first guess at the structure, which DFT may not use (10 atoms): 11 s on 4 vCPUs (AMD EPYC).", "r²SCAN single point, 7 runs (10 atoms): from 9 s to 38 s (both of those: 256 k-points, spin-polarised, light settings) on 4 vCPUs, summing to 2.6 min.", "r²SCAN single point, 3 runs (spin-polarised, light settings): from 8 s to 27 s (both of those: 20 atoms, 128 k-points) on 16 vCPUs, summing to 49 s.", "r²SCAN relaxation (10 atoms, 7×7×7 k-mesh, 6 steps): 5 s on 16 vCPUs (AMD EPYC).", "r²SCAN single point with band energies, 2 runs (10 atoms, 360 k-points): 21 s (bands at 1,059 k-points) and 26 s (bands at 313 k-points) on 16 vCPUs (Intel Xeon).", "r²SCAN single point with band energies, 2 runs (10 atoms, 360 k-points): 16 s (bands at 15 k-points) and 26 s (bands at 20 k-points) on 4 vCPUs (Intel Xeon).", "Together these used 41 vCPU-minutes."]}}